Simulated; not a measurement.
{"formula": "V5Si3", "space_group": "I4/mcm", "property": "dilute substitutional solute", "of": {"solute": "P"}, "method": {"name": "r²SCAN supercell, relaxed in a fixed cell and corrected for its strain", "program": "dft", "known_error": "In pure non-magnetic metals, plain r²SCAN missed 22 measured heats of solution by 0.13 eV on average and up to 0.5, 32 changes of volume by 0.6 Å³ and up to 3.8, with transition metals' the worst, and 18 bindings with a vacancy by 0.07 eV and up to 0.2, and all three heats at saturation were 0.3 to 0.7 eV too high; no compound was checked."}, "notes": ["One atom of P took the place of one of Si or V in a supercell of 48 atoms that repeats every 9.4 Å, and the atoms were relaxed in the fixed cell. Each of four unlike sites was calculated.", "An element's sites are numbered in the order in which the structure lists them."], "structure": {"cell": {"a": 9.351, "c": 4.697}, "sites": [["V", "4b", 0, 0.5, 0.25], ["V", "16k", 0.0745, 0.2246, 0], ["Si", "4a", 0, 0, 0.25], ["Si", "8h", 0.1659, 0.6659, 0]], "relaxed_in": "r²SCAN", "starting_structure": "a measured one from the Crystallography Open Database"}, "values": {"replaces": "Si", "site": ["Si", "8h", 0.1659, 0.6659, 0], "heat_of_solution_from_its_element_eV": -2.11, "chemical_potential_of_the_replaced_atom_for_that_heat_from_its_element_eV": -1.19, "heat_of_solution_at_saturation_eV": -0.12, "change_of_volume_Å3_per_solute_atom": -2.1}, "ground_state": {"method": "r²SCAN", "program": "dft", "energy_above_hull_meV_per_atom": 0, "magnetic_order": "none"}, "notes_on_the_results": {"notes": ["Its heat of solution on Si2 is −2.11 eV, counted from black P (space group Cmce; measured enthalpies usually start from red P or else from white P, which lies higher), so dissolving it gives off heat. That is for the growth of the host that favours the solute most, with a chemical potential, counted from the element at 0 K, of −1.19 eV for Si, in equilibrium with solid V₃Si from the Materials Project. The heat would be −1.87 eV on Si1, 0.46 eV on V1 and 0.84 eV on V2, in the growth that favours each. So those differences needn't be site preferences. The P prefers the site of Si2 to that of V1 by 3.11 eV where the host is grown poorest in Si, and the site of Si2 to that of V1 by 1.67 eV where it is poorest in V. At saturation the heat on Si2 is −0.12 eV, with chemical potentials, counted from the elements at 0 K, of −1.35 eV for P and −0.56 eV for Si, in equilibrium with solid V₁₀Si₆P (structure by analogy) and solid V₁₂P₇ from the Materials Project. That heat depends on how stable solid V₁₀Si₆P really is, for which only a predicted structure was used. With little or no cost even then, it may dissolve far beyond the dilute limit, or form a compound that isn't listed.", "With the P on Si2, relaxing moves the nearest atoms: 10 V by 0.02 Å inwards on average. The P ends 0.03 Å off the site, and as nearest neighbours has 10 V at 2.43 to 2.69 Å. By the cell's stress and the host's bulk modulus, each atom of P would shrink the crystal by 2.1 Å³, or 16% of a mean atom's volume. This state has no moments, and no run started with one on the solute.", "On Si1 the P would change the volume by −2.1 Å³, and has 2 Si at 2.36 Å and 8 V at 2.47 Å. On V1 it would change the volume by +0.3 Å³, ends 0.59 Å off the site, and has 3 Si at 2.30 to 2.55 Å and 6 V at 2.31 to 2.68 Å. On V2 it would change the volume by +1.9 Å³, ends 0.56 Å off the site, and has 2 Si at 2.31 to 2.71 Å and 5 V at 2.41 to 2.58 Å.", "No site between the atoms was calculated. Each cell was relaxed again after the P had been pushed 0.3 Å off its place, so that no symmetry could hold it. That lowered the cell's energy by 0.26 eV for the lone P on V1, and the results above are for that form. A lower form may still have been missed. Zero-point motion and the entropy of vibrations are left out."]}, "run_times": {"this_property": ["Choice of a supercell: 1 s on 16 vCPUs (Intel Xeon).", "r²SCAN single point (16 atoms, 648 k-points): 16 s on 4 vCPUs (AMD EPYC 9R45).", "r²SCAN single point, 12 runs: from 11 s (16 atoms, 648 k-points) to 3.1 min (48 atoms, 6×6×6 k-mesh) on 16 vCPUs, summing to 14 min.", "r²SCAN relaxation in a fixed cell, 13 runs (48 atoms, 3×3×3 k-mesh): from 18 s (3 steps) to 68 s (6 steps) on 16 vCPUs (AMD EPYC), summing to 9.5 min.", "Together these used 6.4 vCPU-hours.", "Its runs, timed or not, include those on the perfect crystal, but not any shared ones behind its elements' energies and its competing phases."]}}